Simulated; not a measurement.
{"title": "Ligand's removal by a reducing agent's fragment, on bare Cu(111): first SiMe₃F dissociates at its bond to F; and in this step the two parts join again and leave", "sort": "ligand's removal by a reducing agent's fragment", "process": "Steps of this sort occur in the reducing step of a metal's deposition. These molecules and this surface are one of many combinations that were calculated for comparison, and need not be a working process.", "equation": "F* + SiMe₃* → SiMe₃F", "notation": "A star marks what is bound to the surface. Me is methyl.", "surface": "bare Cu(111), carrying the product of SiMe₃F → SiMe₃* + F*. Its Si atom is bonded to three Cu of the face's own", "molecules": ["SiMe₃F, fluorotrimethylsilane"], "series": [{"series": "on several surfaces: first SiMe₃F dissociates at its bond to F; and in this step the two parts join again and leave", "what_changes": "the surface", "here": "bare Cu(111)"}, {"series": "on bare Cu(111): first SiMe₃L dissociates at its bond to L; and in this step the two parts join again and leave", "what_changes": "the ligand L", "here": "F"}, {"series": "on bare Cu(111): first a precursor of Si dissociates at its bond to F; and in this step the two parts join again and leave", "what_changes": "the rest of the precursor", "here": "SiMe₃F"}], "method": {"slab": "The slab was cut from the bulk crystal, with 4 atomic layers. The lowest 2 are held at the bulk's places. The cell has r²SCAN+rVV10's own lattice constants. For this record DFT relaxed all but the 32 held atoms of the slab's 78 (Cu₆₄SiC₃H₉F), in a periodic cell of 10.07 by 10.07 Å at 120° (0.88 nm²) that is 25 Å high.", "dft": "Plane-wave PAW DFT in our DFT code, with a cutoff of 570 eV (around which the plane waves fade out), a 4×4 mesh of k-points shifted from Γ by 0.5 and 0.5 of a step, Gaussian smearing of 0.2 eV and a dipole correction. Each gas is one molecule in a box, at the same cutoff. Structures were converged on r²SCAN+rVV10's own forces, to 0.03 eV/Å unless a doubt says otherwise, by our optimiser, in which a learned potential only chooses the next point. Each energy is then a single point with a search for lower electronic states, magnetic ones included. The values in rev-vdW-DF2 and RPBE are such single points on r²SCAN+rVV10's structures, and not those methods' own minima or saddles. RPBE has no dispersion term, so can put a state that dispersion binds, as it does a large adsorbed molecule, far too high.", "search": "Paths were searched with the potential PET-MAD (PET-MAD-S 1.6, learned from r²SCAN without spin), with D3(BJ) added. From 1 choice of reacting atoms it relaxed 198 poses with the bonds half made, tried to climb from 10 of them to saddles, and drove the bonds from 20 other starts, and found 30 paths, repeats included. A second learned potential made 127 further searches for saddles. 8 of the lowest paths were then tried in DFT. The record gives one that runs downhill from the gas if there is one, and otherwise the lowest, preferring those without side reactions. Each saddle has a negative curvature in DFT, and was followed down on both sides. A lower path, or another reaction altogether, may exist.", "zero_point_terms": "They are harmonic, from the vibrations of 20 atoms at and around the reacting bonds, with all the others held. Each is for r²SCAN+rVV10's own states, and needn't suit a method whose value is between others.", "warnings": "The optimiser's points go through the program's interface for dynamics, which can warn of a trajectory's energy whenever the search jumps to an unrelated structure. A real change of electronic state at a given structure shows against its single point, and is then listed as a doubt."}, "known_errors": ["This sort of step hasn't been checked against measurements. Where 17 of our saddles' energies from the gas were set against experiments, mostly for small molecules on silicon and metals, r²SCAN+rVV10 was off by 0.38 eV on average (70% of their mean size), and too low in 16. On the same structures the error was 0.30 eV (55%) in rev-vdW-DF2, 0.28 eV (51%) in RPBE.", "In 97 random steps of this kind, searched with one potential, a second search with twice the tries found a path more than 0.1 eV lower, or one with no barrier, in 16, where barriers averaged 0.9 eV. Three slower ones hadn't ended, and neither search can find a mechanism that wasn't among its routes.", "On our structures, mostly of non-metals, VASP's single points repeated 133 of r²SCAN+rVV10's barriers to 0.008 eV on average (1% of their mean size), and 159 reaction energies to 0.012 eV (1%). A finer k-mesh moved such values by under 0.01 eV on average (under 1%), and by 0.17 eV at most.", "Energies are electronic ones, extrapolated to no smearing, with no zero-point, thermal or entropy terms and no spin–orbit coupling. They hold for this slab and coverage, and the slab's size wasn't varied for this case."], "reacting_bonds": {"site_and_mechanism": "from neighbouring sites", "bonds_to_form": ["Si65–F78"], "bonds_free_to_break_or_stay": ["Si65–Cu54", "Si65–Cu58", "Si65–Cu59", "F78–Cu55", "F78–Cu56", "F78–Cu60"]}, "outcome": "One saddle was found on the path.", "values": [{"quantity": "barrier", "definition": "The energy of the saddle less that of the surface before the step.", "eV": {"r²SCAN+rVV10": 0.79, "rev-vdW-DF2": 0.64, "RPBE": 0.62}, "agreement": "The slab's 2 methods with dispersion span 0.15 eV, or 19% of r²SCAN+rVV10's value.", "zero_point_term_to_add_eV": {"r²SCAN+rVV10": -0.02}}, {"quantity": "reverse barrier", "definition": "The energy of the saddle less that of the path's end.", "eV": {"r²SCAN+rVV10": 1.57, "rev-vdW-DF2": 1.67, "RPBE": 2.19}, "agreement": "The slab's 2 methods with dispersion span 0.10 eV, or 6% of r²SCAN+rVV10's value.", "zero_point_term_to_add_eV": {"r²SCAN+rVV10": -0.05}}, {"quantity": "reaction energy", "definition": "The energy of the products apart less that of the surface before the step. It's negative where the step releases energy. The surface after was relaxed from this path's end, and may not be in its lowest form.", "eV": {"r²SCAN+rVV10": -0.3, "rev-vdW-DF2": -0.71, "RPBE": -1.91}, "agreement": "The slab's 2 methods with dispersion agree on the sign, and span 0.41 eV, or 137% of r²SCAN+rVV10's value. RPBE, without dispersion, has the same sign as r²SCAN+rVV10.", "zero_point_term_to_add_eV": {"r²SCAN+rVV10": 0.02}}, {"quantity": "reaction energy before anything leaves", "definition": "The energy of the path's end less that of the surface before the step.", "eV": {"r²SCAN+rVV10": -0.78, "rev-vdW-DF2": -1.03, "RPBE": -1.57}, "agreement": "The slab's 2 methods with dispersion agree on the sign, and span 0.25 eV, or 32% of r²SCAN+rVV10's value. RPBE, without dispersion, has the same sign as r²SCAN+rVV10.", "zero_point_term_to_add_eV": {"r²SCAN+rVV10": 0.03}}, {"quantity": "desorption energy of what leaves", "definition": "The energy of the products apart less that of the path's end. It includes the surface's relaxation afterwards, and no barrier to it was searched for.", "eV": {"r²SCAN+rVV10": 0.48, "rev-vdW-DF2": 0.32, "RPBE": -0.34}, "agreement": "The slab's 2 methods with dispersion agree on the sign, and span 0.16 eV, or 33% of r²SCAN+rVV10's value. RPBE, without dispersion, has the opposite sign to r²SCAN+rVV10.", "zero_point_term_to_add_eV": {"r²SCAN+rVV10": -0.01}}], "rate_constants": {"about": "log₁₀ of rates in s⁻¹ over one saddle at one site, by harmonic transition-state theory. Each takes its method's energies, and r²SCAN+rVV10's quantum vibrations of the atoms that the zero-point terms cover, with those under 50 cm⁻¹ raised to that. The spread is that of the methods with dispersion. It isn't the whole error, since tunnelling, other paths, anharmonic motion and the other atoms' entropy are left out. None is given where a barrier is too low for the theory, or from a molecule that the method binds by under 3kT. They haven't been checked against measurements, and aren't rates of growth or etching.", "tables": [{"of": "From the surface before the step over the saddle.", "rates": [{"celsius": 100, "log10_per_second": {"r²SCAN+rVV10": 2.8, "rev-vdW-DF2": 4.8, "RPBE": 5.0}, "spread_in_decades": 2.0}, {"celsius": 200, "log10_per_second": {"r²SCAN+rVV10": 5.0, "rev-vdW-DF2": 6.6, "RPBE": 6.8}, "spread_in_decades": 1.6}, {"celsius": 300, "log10_per_second": {"r²SCAN+rVV10": 6.4, "rev-vdW-DF2": 7.7, "RPBE": 7.9}, "spread_in_decades": 1.3}, {"celsius": 400, "log10_per_second": {"r²SCAN+rVV10": 7.5, "rev-vdW-DF2": 8.6, "RPBE": 8.7}, "spread_in_decades": 1.1}]}, {"of": "Backwards from the path's end over the saddle. The molecule can desorb instead, so this doesn't rank gases by how readily they react.", "rates": [{"celsius": 100, "log10_per_second": {"r²SCAN+rVV10": -8.2, "rev-vdW-DF2": -9.6, "RPBE": null}, "spread_in_decades": 1.4}, {"celsius": 200, "log10_per_second": {"r²SCAN+rVV10": -3.8, "rev-vdW-DF2": -4.9, "RPBE": null}, "spread_in_decades": 1.1}, {"celsius": 300, "log10_per_second": {"r²SCAN+rVV10": -0.9, "rev-vdW-DF2": -1.8, "RPBE": null}, "spread_in_decades": 0.9}, {"celsius": 400, "log10_per_second": {"r²SCAN+rVV10": 1.1, "rev-vdW-DF2": 0.3, "RPBE": null}, "spread_in_decades": 0.8}]}]}, "notes": ["Where two minima follow each other on the path, the saddle between them wasn't located. They can differ in conformation or in bonding.", "A separate search over sites and conformers found no product of this equation alone that lies more than 0.05 eV below this path's."], "states": {"about": "All of these are r²SCAN+rVV10's, unless a key names another method. An atom's number is its place in the cell, and a bonded neighbour is any atom within about 1.3 times the sum of the covalent radii, which at a saddle can be a mere contact. Energies count from the surface before the step, with any arriving gas far away. An imaginary wavenumber is from DFT's curvature along a direction that the optimiser's model gave, so its size is a lower limit. Where a molecule has no bound empty level, its LUMO is a state of its box. A d band's centre is taken from 10 eV below the Fermi level to 5 eV above. The dipole is the whole cell's, and is positive where its positive end is on top.", "in_order": [{"state": "the surface before the step", "is": "a minimum", "energy_eV": 0.0, "lengths_Å": {"Si65–F78": 3.94, "Si65–Cu54": 2.61, "Si65–Cu58": 2.57, "Si65–Cu59": 2.59, "F78–Cu55": 2.06, "F78–Cu56": 2.07, "F78–Cu60": 2.08}, "bonded_neighbours_Å": {"Cu54": "9 Cu at 2.47 to 2.56, Si65 2.61", "Cu55": "F78 2.06, 9 Cu at 2.46 to 2.63", "Cu56": "F78 2.07, 9 Cu at 2.46 to 2.63", "Cu58": "9 Cu at 2.44 to 2.55, Si65 2.57", "Cu59": "9 Cu at 2.44 to 2.58, Si65 2.59", "Cu60": "F78 2.08, 9 Cu at 2.47 to 2.63", "Si65": "C66 1.89, C70 1.89, C74 1.89, Cu58 2.57, Cu59 2.59, Cu54 2.61", "F78": "Cu55 2.06, Cu56 2.07, Cu60 2.08"}, "bader_charges_e": {"Cu54": 0.01, "Cu55": 0.18, "Cu56": 0.18, "Cu58": -0.01, "Cu59": 0.0, "Cu60": 0.17, "Si65": 2.16, "F78": -0.73}, "work_function_eV": 4.45, "d_band_centres_from_the_fermi_level_eV": {"Cu54": -2.85, "Cu55": -2.61, "Cu56": -2.61, "Cu58": -2.89, "Cu59": -2.87, "Cu60": -2.62}, "dipole_e_Å": 0.24}, {"state": "the path's start", "is": "a minimum", "energy_eV": 0.0, "lengths_Å": {"Si65–F78": 3.92, "Si65–Cu54": 2.6, "Si65–Cu58": 2.58, "Si65–Cu59": 2.6, "F78–Cu55": 2.06, "F78–Cu56": 2.07, "F78–Cu60": 2.07}}, {"state": "intermediate 1", "is": "a minimum", "energy_eV": 0.1, "lengths_Å": {"Si65–F78": 3.34, "Si65–Cu54": 2.39, "Si65–Cu58": 3.7, "Si65–Cu59": 3.15, "F78–Cu55": 2.12, "F78–Cu56": 2.04, "F78–Cu60": 2.05}, "other_bonds_since_the_reactants": "Cu55–Si65 formed"}, {"state": "the saddle", "is": "a saddle", "energy_eV": 0.79, "lengths_Å": {"Si65–F78": 2.0, "Si65–Cu54": 2.65, "Si65–Cu58": 3.81, "Si65–Cu59": 2.9, "F78–Cu55": 2.19, "F78–Cu56": 3.04, "F78–Cu60": 2.12}, "angles_deg": {"Cu54–Si65–F78": 98, "Cu58–Si65–F78": 102, "Cu59–Si65–F78": 61, "Cu55–F78–Si65": 85, "Cu56–F78–Si65": 133, "Cu60–F78–Si65": 142}, "imaginary_wavenumber_per_cm": 185, "bonded_neighbours_Å": {"Cu54": "9 Cu at 2.46 to 2.59, Si65 2.65", "Cu55": "F78 2.19, 9 Cu at 2.46 to 2.61", "Cu56": "9 Cu at 2.48 to 2.57", "Cu58": "9 Cu at 2.48 to 2.54", "Cu59": "9 Cu at 2.47 to 2.60", "Cu60": "F78 2.12, 9 Cu at 2.49 to 2.61", "Si65": "C70 1.88, C66 1.88, C74 1.94, F78 2.00, Cu54 2.65", "F78": "Si65 2.00, Cu60 2.12, Cu55 2.19"}, "bader_charges_e": {"Cu54": -0.02, "Cu55": 0.11, "Cu56": -0.01, "Cu58": -0.02, "Cu59": 0.03, "Cu60": 0.16, "Si65": 2.52, "F78": -0.82}, "work_function_eV": 4.48, "dipole_e_Å": 0.22}, {"state": "the path's end", "is": "a minimum", "energy_eV": -0.78, "lengths_Å": {"Si65–F78": 1.63, "Si65–Cu54": 4.12, "Si65–Cu58": 5.06, "Si65–Cu59": 4.14, "F78–Cu55": 2.45, "F78–Cu56": 3.47, "F78–Cu60": 3.56}, "bonded_neighbours_Å": {"Cu54": "9 Cu at 2.49 to 2.53", "Cu55": "9 Cu at 2.52 to 2.53", "Cu56": "9 Cu at 2.49 to 2.53", "Cu58": "9 Cu at 2.50 to 2.52", "Cu59": "9 Cu at 2.49 to 2.53", "Cu60": "9 Cu at 2.49 to 2.53", "Si65": "F78 1.63, C66 1.85, C74 1.85, C70 1.86", "F78": "Si65 1.63"}, "bader_charges_e": {"Cu54": -0.02, "Cu55": 0.09, "Cu56": -0.02, "Cu58": -0.04, "Cu59": -0.03, "Cu60": -0.03, "Si65": 3.05, "F78": -0.9}, "work_function_eV": 4.01, "dipole_e_Å": 0.45}, {"state": "the surface after the step", "is": "a minimum", "bonded_neighbours_Å": {"Cu54": "9 Cu at 2.50 to 2.52", "Cu55": "9 Cu at 2.50 to 2.52", "Cu56": "9 Cu at 2.50 to 2.52", "Cu58": "9 Cu at 2.50 to 2.52", "Cu59": "9 Cu at 2.50 to 2.52", "Cu60": "9 Cu at 2.50 to 2.52"}, "bader_charges_e": {"Cu54": -0.03, "Cu55": -0.03, "Cu56": -0.03, "Cu58": -0.03, "Cu59": -0.03, "Cu60": -0.03}, "work_function_eV": 4.93, "dipole_e_Å": 0.0}, {"state": "the leaving gas", "is": "a molecule of SiC₃H₉F", "lengths_Å": {"Si65–F78": 1.61}, "bonded_neighbours_Å": {"Si65": "F78 1.61, C70 1.86, C66 1.86, C74 1.86", "F78": "Si65 1.61"}, "bader_charges_e": {"Si65": 3.06, "F78": -0.88}, "homo_lumo_gap_eV": {"r²SCAN+rVV10": 7.31}}]}, "structures": {"about": "Positions in Å of the reacting groups and the atoms that hold them, with the vacuum along +z. The slab is periodic in its plane, so two bonded atoms may be printed a cell apart. The minima and saddles are r²SCAN+rVV10's.", "the path's start": "Cu54 6.32 -0.73 12.19; Cu55 5.01 1.40 12.16; Cu56 3.71 3.67 12.17; Cu58 8.79 -0.71 12.19; Cu59 7.58 1.41 12.17; Cu60 6.34 3.67 12.16; Si65 7.57 0.01 14.35; C66 7.84 1.73 15.09; H67 8.82 2.14 14.86; H68 7.77 1.60 16.18; H69 7.07 2.45 14.80; C70 5.94 -0.59 15.11; H71 5.66 -1.61 14.83; H72 6.08 -0.57 16.20; H73 5.10 0.08 14.88; C74 8.90 -1.09 15.14; H75 8.77 -2.14 14.90; H76 8.80 -0.97 16.22; H77 9.92 -0.79 14.86; F78 5.03 2.90 13.57", "the saddle": "Cu54 6.29 -0.68 12.24; Cu55 4.99 1.42 12.15; Cu56 3.74 3.65 12.11; Cu58 8.83 -0.73 12.11; Cu59 7.59 1.42 12.14; Cu60 6.30 3.66 12.16; Si65 6.23 0.60 14.56; C66 7.77 1.26 15.42; H67 8.68 0.85 14.98; H68 7.73 0.93 16.46; H69 7.84 2.35 15.40; C70 4.61 0.78 15.50; H71 3.85 0.10 15.11; H72 4.79 0.49 16.54; H73 4.21 1.79 15.49; C74 6.51 -1.29 14.86; H75 5.70 -1.96 14.54; H76 6.54 -1.33 15.96; H77 7.47 -1.69 14.50; F78 5.91 2.44 13.85", "the path's end": "Cu54 6.29 -0.73 12.13; Cu55 5.02 1.46 12.17; Cu56 3.76 3.65 12.13; Cu58 8.80 -0.72 12.14; Cu59 7.55 1.46 12.13; Cu60 6.29 3.65 12.13; Si65 5.82 0.98 15.85; C66 7.45 1.85 15.72; H67 7.96 1.59 14.78; H68 8.11 1.57 16.54; H69 7.32 2.94 15.74; C70 4.90 1.44 17.40; H71 3.91 0.96 17.42; H72 5.44 1.11 18.29; H73 4.76 2.52 17.47; C74 5.98 -0.86 15.65; H75 5.01 -1.34 15.54; H76 6.48 -1.30 16.52; H77 6.58 -1.11 14.77; F78 4.89 1.52 14.62"}, "run_times": ["search for the lowest product with the learned potential PET-MAD and D3(BJ), 2 runs (78 atoms): 111 to 269 s each on 16 vCPUs (AMD EPYC, Intel Xeon).", "first guesses at the step's saddles with the learned potential PET-MAD and D3(BJ), 2 runs (78 atoms): 219 to 249 s each on 16 vCPUs (AMD EPYC, Intel Xeon).", "relaxations with a learned potential, and not DFT, 2 runs (64 to 78 atoms): 2 to 29 s each on one shared H100.", "checks of the proposed structures with the learned potential PET-MAD and D3(BJ), 3 runs (78 atoms): 18 to 118 s each on 8 vCPUs (AMD EPYC, Intel Xeon).", "r²SCAN+rVV10 relaxation in our DFT code, with the learned potential PET-MAD choosing the steps, 9 runs (64 to 78 atoms): 110 to 387 s each on 16 vCPUs (AMD EPYC, Intel Xeon).", "r²SCAN+rVV10 single point in our DFT code, with a search for lower electronic states, 13 runs (64 to 78 atoms): 611 to 1,988 s each on 16 vCPUs (AMD EPYC, AMD EPYC 9755, Intel Xeon).", "r²SCAN+rVV10 relaxation of a molecule in our DFT code, with the learned potential PET-MAD choosing the steps, 3 runs (14 atoms): 23 to 42 s each on 8 vCPUs (AMD EPYC).", "r²SCAN+rVV10 single point of a molecule in our DFT code, with a search for lower electronic states, 3 runs (14 atoms): 42 to 65 s each on 8 vCPUs (AMD EPYC, AMD EPYC 9755).", "search for the step's paths with the learned potential PET-MAD and D3(BJ) (78 atoms): 2,023 s on 16 vCPUs (AMD EPYC).", "searches for saddles and their ends with a learned potential, and not DFT, 3 runs (78 atoms): 5 to 98 s each on one shared H100.", "turning groups about their bonds, with no energies: 2 s on 4 vCPUs (AMD EPYC).", "r²SCAN+rVV10 search for saddles and their ends in our DFT code, with the learned potential PET-MAD choosing the steps (78 atoms): 13,776 s on 16 vCPUs (Intel Xeon).", "rev-vdW-DF2 single point of a molecule in our DFT code, with a search for lower electronic states (14 atoms): 33 s on 8 vCPUs (AMD EPYC 9755).", "RPBE single point of a molecule in our DFT code, with a search for lower electronic states (14 atoms): 14 s on 8 vCPUs (AMD EPYC 9755).", "rev-vdW-DF2 single point in our DFT code, with a search for lower electronic states (78 atoms): 403 s on 16 vCPUs (AMD EPYC).", "RPBE single point in our DFT code, with a search for lower electronic states (78 atoms): 523 s on 16 vCPUs (Intel Xeon 6975P-C).", "rev-vdW-DF2 single points on 3 structures in our DFT code, with a search for lower electronic states (78 atoms): 1,237 s on 16 vCPUs (AMD EPYC).", "RPBE single points on 3 structures in our DFT code, with a search for lower electronic states (78 atoms): 1,535 s on 16 vCPUs (Intel Xeon).", "r²SCAN+rVV10 force constants by finite differences in our DFT code, 4 runs (64 to 78 atoms): 1,682 to 7,878 s each on 16 vCPUs (AMD EPYC, Intel Xeon, Intel Xeon 6975P-C).", "r²SCAN+rVV10 force constants by finite differences in our DFT code (14 atoms): 591 s on 8 vCPUs (AMD EPYC 9755)."]}